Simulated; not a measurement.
{"formula": "Sc2SiSe", "space_group": "Cmcm", "property": "electric field gradients and quadrupole couplings", "method": {"name": "r²SCAN", "program": "dft", "known_error": "In our tests on 74 crystals, 83 quadrupole couplings of various elements lay typically 10% from the measured ones, and within 25% four times in five, though small ones can be far off."}, "notes": ["The gradients are for atoms at rest. Vzz is the tensor's principal value of largest size. A coupling is the size of eQVzz/h, for the isotope's tabulated quadrupole moment Q (Stone, IAEA, INDC(NDS)-0833, 2021). A site's number counts its element's sites in the structure's order."], "caution": "Some of these results are doubtful; see the notes after them.", "values": {"sites": {"Sc1": {"Vzz_1e21_V_per_m2": 0.81, "asymmetry": 0.2, "Vzz_axis": "along b (towards a neighbouring Se)", "isotope": "45Sc", "quadrupole_coupling_size_MHz": 4.32, "highest_NQR_line_MHz": 0.921}, "Sc2": {"Vzz_1e21_V_per_m2": -0.73, "asymmetry": 0.66, "Vzz_axis": "along b (along its bonds to Se and Si)", "isotope": "45Sc", "quadrupole_coupling_size_MHz": 3.87, "highest_NQR_line_MHz": 0.791}, "Si": {"Vzz_1e21_V_per_m2": -2.52, "asymmetry": 0.18}, "Se": {"Vzz_1e21_V_per_m2": -0.71, "asymmetry": 0.47}}}, "structure": {"cell": {"a": 3.881, "b": 21.044, "c": 3.757}, "sites": [["Sc", "4c", 0, 0.0634, 0.25], ["Sc", "4c", 0, 0.3306, 0.25], ["Si", "4c", 0, 0.46, 0.25], ["Se", "4c", 0, 0.1918, 0.25]], "relaxed_in": "r²SCAN", "starting_structure": "a calculated one from the Alexandria database"}, "ground_state": {"method": "r²SCAN", "program": "dft", "energy_above_hull_meV_per_atom": 4, "magnetic_order": "none"}, "notes_on_the_results": {"notes": ["At Si and Se, a coarser mesh of k-points may change the gradient by up to a quarter, or by 0.04 × 10²¹ V/m² where it is small."]}, "run_times": {"this_property": ["r²SCAN single point with electric field gradients, 2 runs (8 atoms): 11 s (1,152 k-points) and 20 s (2,700 k-points) on 16 vCPUs."]}}